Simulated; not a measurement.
{"formula": "RbZn4As2P", "space_group": "P4/mmm", "property": "orbital make-up of the electronic states", "method": {"name": "r²SCAN, with Löwdin's projections of the states", "program": "our DFT code", "known_error": "In our tests on 61 crystals, our DFT code and VASP agreed within 0.05 eV on a centre and 1 point on a share nine times in ten, but another choice of orbitals often changes a share by 10 to 60% of itself, and typically moves a centre by 0.1 eV, or by 0.3 for an early metal's d and 0.7 for a metal's p."}, "notes": ["Our DFT code projects the states on free atoms' orbitals, made orthogonal by Löwdin's method, and our own script averages over energy, so counts and shares are approximate.", "A shell's centre is the mean energy of the middle 80% of its filled states, over all its element's atoms, and its marks are the means around their 10% and 90% points. Its count includes its share of the bonds, so a formally empty shell has one too.", "In our tests against measurement (in arXiv:1505.05245 and arXiv:2007.11150), r²SCAN put the d states of Zn and Cd 1.6 to 3.2 eV too high.", "Energies are from the valence-band top, and states are counted down to −17 eV. A shell may have gaps between its marks, so its centre is a mean and needn't be a level. Weight in a distant band can pull a mark far out, and the centre too.", "The shares of the highest filled and the lowest empty state are means over any states that are degenerate with them. Those within 0.3 eV can differ, since a flatter band nearby can outweigh that state.", "These states are calculated without spin–orbit coupling, which would split Rb 4p."], "caution": "Some of these results are doubtful; see the notes after them.", "structure": {"cell": {"a": 4.107, "c": 10.291}, "sites": [["Rb", "1a", 0, 0, 0], ["Zn", "4i", 0, 0.5, 0.3485], ["As", "2h", 0.5, 0.5, 0.2138], ["P", "1b", 0, 0, 0.5]], "relaxed_in": "r²SCAN", "starting_structure": "a calculated one, made by putting other elements into a structure from the Materials Project or the Crystallography Open Database and relaxing it with the learned potential PET-OMat"}, "values": {"filled_shells": {"Rb 4p": {"electrons_per_atom": 6.0, "centre_eV": -11.93, "lower_mark_eV": -12.2, "upper_mark_eV": -11.5}, "Zn 3d": {"electrons_per_atom": 10.0, "centre_eV": -7.47, "lower_mark_eV": -7.8, "upper_mark_eV": -7.1}, "As 4s": {"electrons_per_atom": 1.8, "centre_eV": -10.58, "lower_mark_eV": -12.0, "upper_mark_eV": -5.3}, "As 4p": {"electrons_per_atom": 4.6, "centre_eV": -2.44, "lower_mark_eV": -5.7, "upper_mark_eV": -0.8}, "P 3p": {"electrons_per_atom": 4.8, "centre_eV": -3.62, "lower_mark_eV": -7.1, "upper_mark_eV": -0.9}}, "shares_within_0.3_eV_of_the_valence_band_top_percent": {"As 4p": 62, "P 3p": 29, "Zn 3d": 5, "the rest": 3}, "shares_within_0.3_eV_of_the_conduction_band_bottom_percent": {"P 3p": 3, "Zn 3d": 1, "As 4p": 1, "the rest": 95}, "shares_of_the_highest_filled_state_percent": {"As 4p": 63, "P 3p": 30, "Zn 3d": 5, "the rest": 2}, "shares_of_the_lowest_empty_state_percent": {"Zn 3d": 1, "the rest": 99}}, "ground_state": {"method": "r²SCAN", "program": "our DFT code", "energy_above_hull_meV_per_atom": 0, "magnetic_order": "none"}, "notes_on_the_results": {"notes": ["The highest energy at which Rb 4p holds most of the states is −11.74 eV, with no empty range between that and the next filled states.", "The rest of the states lies in shells that aren't named, such as most elements' outer s, or in no orbital, as between the atoms. At the conduction-band bottom it is so large that the named shells are a poor description. Most metals' empty p shells aren't projected on, so their neighbours' counts and shares take in part of that weight.", "The remaining notes are on the crystal's structure and ground state.", "In r²SCAN, a gap as narrow as this crystal's is often half the real one, or less."]}, "run_times": {"this_property": ["Our DFT code, r²SCAN single point with density of states (8 atoms, 147 k-points, 1,176-point k-mesh for the density of states): 10 s on 16 vCPUs (Intel Xeon)."]}}